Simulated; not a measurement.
{"reaction": "[HfCl₅(H₂O)]⁻ + Cl⁻ ⇌ [HfCl₆]²⁻ + H₂O", "what": "Binding of Cl⁻, to give Hf(IV) with 6 × chloride, at a net charge of −2", "ligand": {"name": "chloride", "as_a_neutral_molecule": "HCl", "SMILES_without_its_movable_protons,_and_with_its_donors_numbered": "[Cl-:1]"}, "about": "An equilibrium in water at 25 °C and infinite dilution, of the sort that decides what wet etches, cleans and polishes dissolve and keep in solution. A complex here has one central atom, and is given in its lowest form found, with whatever number of bound waters that has. Ions and ligands are crossed to fill series, so many of these species would really precipitate, polymerise or react further, or form too slowly to be seen, and none of that is considered.", "series": ["Binding of Cl⁻, to give M(IV) with 6 × chloride, at a net charge of −2", "Binding of L, with a charge of −1, to give Hf(IV) with 6 × L, at a net charge of −2", "Binding of Cl⁻, to give Hf(IV) with n × chloride, at a net charge of +4 − n"], "method": {"solvent": "There are two models of the water, both inside a continuum. The fuller one gives each solute 12 explicit outer waters, beyond any that are bound to its centre. The other has no outer waters. The continuum has no hydrogen bonds, and hydrates small or highly charged ions too weakly, so without outer waters a reaction that neutralises charge is often too favourable by many powers of ten.", "structures": "The learned potential OrbMol-v2, with a cheap continuum and corrections from DFT, searched the number of bound waters, the donors, the protons' places, the shape and the conformation. The lowest forms were then relaxed in B3LYP-D4 by PySCF, in C-PCM water with SMD's radii, with def2-SVP on H to F, def2-TZVP on heavier atoms (less the main groups' f functions), and diffuse functions on N, chalcogens and halogens. They were ranked by their free energy in ωB97M-V, the main method, less 8 kJ/mol for each bound water, which is our estimate of its gain from outer waters. The lowest was given outer waters, as were any close second and any likely form with one or two more bound waters, which may last only among outer ones. The lowest of those was then taken, by that method and the potential's vibrations, or by DFT's own where those were in doubt. It's used in every method. The model with no outer waters uses the form from which that cluster was begun, which needn't be its own lowest. Except under its clusters, a species is described below as it is with no outer waters.", "outer_waters": "The learned potential searched about 250 arrangements of the outer waters on that form, and B3LYP-D4 relaxed the whole of the likeliest cluster in which the solute keeps its protons and ligands. Its vibrations are from one-sided differences of DFT's forces, less the potential's estimate of their anharmonic error. A solute X has the chemical potential of X(H₂O)₁₂, less that of (H₂O)₁₂ at a twelfth of the liquid's concentration. One minimum so stands for the liquid's many arrangements. Bound waters may come off as it relaxes, which leaves more than 12 outer ones, and those further ones are subtracted at water's own chemical potential. The solute's conformation isn't searched again among the waters, so it may keep an inner hydrogen bond that they would really open. A free ligand, or an ion with only water's ligands, usually has the mean of two or three independent searches. Any CCSD(T) value with outer waters is ωB97M-V's, plus what CCSD(T) changes in the reaction without them, in which each proton is for this counted as H₃O⁺ less H₂O. There is none if a species has another form among the waters.", "free_energies": "All methods share the terms for nuclear motion: a rigid rotor with B3LYP-D4's unscaled harmonic vibrations, from differences of its forces, with Grimme's free-rotor entropy for modes under about 100 cm⁻¹. Small imaginary wavenumbers, which waters' nearly free turns often give, count as real. The terms include the spin's multiplicity and the symmetry number, which for a complex and its clusters is that of its donors on the nearest ideal polyhedron, halved if it's chiral and its ligand isn't. A linear complex has the whole molecule's, if that is larger. Other forms, conformers and orbital degeneracy aren't counted. Solutes are at 1 mol/L, and water is the pure liquid.", "stand_ins": "So it searched again, with a closed-shell element standing in for the centre, for the forms and outer waters of [HfCl₅(H₂O)]⁻, and for the forms and outer waters of [HfCl₆]²⁻. DFT relaxed both results with the real element, and the second was taken if it was clearly lower or a new form.", "energies": "Final energies are single points by PySCF, in the def2-TZVPD basis with density fitting, in SMD's continuum of water at 25 °C, with SMD18's radii for Br and I and at least 2 Å for each metal. Elements past Kr have def2's scalar-relativistic core potentials, and there is no other relativity, no spin–orbit coupling and no counterpoise correction. The second continuum is C-PCM, with 1.2 times the van der Waals radii (1.32 Å for H, and at least 2.4 Å for metals) and no surface tensions. The values in a vacuum are on the same structures. There most ions with two or more negative charges don't bind their last electrons, which only the basis holds in. CCSD(T) is a composite estimate of its basis limit in a vacuum, with ωB97M-V's solvation energy added: Hartree–Fock in quadruple zeta, MP2's correlation extrapolated from triple and quadruple zeta (both by PySCF), and Psi4's DLPNO-CCSD(T) less its local MP2 in triple zeta, with its normal cut-offs, but for a tight one on pairs and looser ones on triples. The bases are jun-cc-pV(n+d)Z for H, B to F and Al to Cl, cc-pwCVnZ for the d block, and aug-cc-pwCVnZ less its highest diffuse shell for the heavier p block, with core potentials from Cu on. The d block's outer cores and the heavier p block's d shells are correlated, and other cores are frozen. On 14 small reactions of ours, the local approximation was 0.014 eV (0.6% of their mean size) from canonical CCSD(T) on average, and at most 0.04 eV (3%), and bound every complex a little too weakly.", "water": "With outer waters, a water molecule's chemical potential is the step from (H₂O)₁₂ to (H₂O)₁₃, by the means of about 16 searches of each. Without them, it's that of one molecule in the continuum, at 55.34 mol/L.", "properties": "Charges, spins and Wiberg's bond orders are of ωB97M-V's orbitals in SMD, in intrinsic atomic orbitals that are built on the free atoms' Hartree–Fock orbitals. The frontier levels are that calculation's too, where the lowest empty one is often a diffuse state, and the dipole is about the centre of mass.", "tests": "Of 464 species that were searched again with twice the starts, 13 came out over 14 kJ/mol lower with outer waters, which is 2.5 powers of ten in a constant, and 13 as much higher. The largest fall was 25 kJ/mol. Of 925 searches of outer waters on ions that had several, 1 ended over 25 kJ/mol above their middle one, or the lower of two. Such a stray is left out, but wouldn't be noticed in a complex with a ligand, which nearly always has only one. In 189 reactions with no outer waters, ωB97M-V/def2-QZVPPD was 2.9 kJ/mol from the main method on average (4.2% of their free energies' mean size). In 189 reactions with no outer waters, ωB97M-V by Psi4 was 0.9 kJ/mol from the main method on average (1.3% of their free energies' mean size).", "runs": "The runs below include those on rival forms, whose warnings needn't apply to the forms that are used."}, "results": [{"model": "with 12 outer waters", "equation": "[HfCl₅(H₂O)]⁻ + Cl⁻ ⇌ [HfCl₆]²⁻ + H₂O", "known_error": "Against 553 binding constants that were measured, or follow from measured constants, ωB97M-V's values with 12 outer waters were 2.5 powers of ten off on average (50% of their mean size), with a mean error of +1.8. The other methods' average misses were: PBE0-D3(BJ) 3.3, r²SCAN-D4 2.9, CCSD(T) 2.5 (on 131). Between like-charged cases that differ only in the ion or the ligand, the 2741 changes were off by 67% of their measured mean size, and 92% of the 1754 of a power of ten or more had the right sign. Within one oxidation state, the 2708 changes were off by 67% of their measured mean size, and 92% of the 1736 of a power of ten or more had the right sign. The check of ωB97M-V, whose marks were 2 powers of ten, 50% and 85%, was missed. For the 270 with a ligand that we class, like this one, as binding by one donor, the mean error was +0.3, with a standard deviation of 1.9. For the 12 with this case's charges, the mean error was −0.8, with a standard deviation of 2.0. For the 39 with this ligand, the mean error was −1.0, with a standard deviation of 2.0. Too few have this ion to give an error for those.", "scatter": "Independent searches of one solute's outer waters scatter by about 6 kJ/mol, which here is a standard deviation of about 1.5 in the value.", "log₁₀ K of binding": {"ωB97M-V": -6.3, "PBE0-D3(BJ)": -6.9, "r²SCAN-D4": -8.2, "CCSD(T)": -5.8}, "agreement": "The 4 methods agree in sign, and span 2.4, or 38% of ωB97M-V's value. They share the structures and the model of the water, whose errors aren't in that spread."}, {"model": "with no outer waters", "equation": "[HfCl₅(H₂O)]⁻ + Cl⁻ ⇌ [HfCl₆]²⁻ + H₂O", "known_error": "Against 553 binding constants that were measured, or follow from measured constants, ωB97M-V's values with no outer waters were 9.3 powers of ten off on average (185% of their mean size), with a mean error of +9.3. The other methods' average misses were: PBE0-D3(BJ) 10.0, r²SCAN-D4 10.1, LC-ωPBE-D3(BJ) 10.4, CCSD(T) 9.1 (on 188). Between like-charged cases that differ only in the ion or the ligand, the 2741 changes were off by 121% of their measured mean size, and 93% of the 1754 of a power of ten or more had the right sign. Within one oxidation state, the 2708 changes were off by 120% of their measured mean size, and 93% of the 1736 of a power of ten or more had the right sign. The check of ωB97M-V, whose marks were 2 powers of ten, 50% and 85%, was missed. For the 270 with a ligand that we class, like this one, as binding by one donor, the mean error was +6.9, with a standard deviation of 5.1. For the 12 with this case's charges, the mean error was +3.5, with a standard deviation of 5.4. For the 39 with this ligand, the mean error was +8.3, with a standard deviation of 4.2. Too few have this ion to give an error for those.", "log₁₀ K of binding": {"ωB97M-V": 4.7, "PBE0-D3(BJ)": 5.0, "r²SCAN-D4": 4.6, "LC-ωPBE-D3(BJ)": 5.2, "CCSD(T)": 5.2}, "agreement": "The 5 methods agree in sign, and span 0.6, or 13% of ωB97M-V's value. They share the structures and the model of the water, whose errors aren't in that spread.", "in_another_continuum": {"ωB97M-V in C-PCM": 3.4}}], "free_energy's_parts_kJ_per_mol": {"ωB97M-V energy in a vacuum": 154.7, "ωB97M-V SMD solvation": -185.0, "B3LYP-D4 nuclear motion, with spin and symmetry": 3.3, "total with no outer waters": -27.0, "ωB97M-V change to the model with outer waters": 62.8, "total with 12 outer waters": 35.8}, "species": [{"species": "[HfCl₅(H₂O)]⁻", "spin": "singlet", "coordination_number": 6, "shape": "octahedral", "opposite_each_other": ["Cl and Cl", "Cl and Cl", "Cl and H₂O"], "bonds_to_the_centre": [{"donor": "Cl", "B3LYP-D4_lengths_Å": [2.427, 2.469, 2.47, 2.48, 2.482], "ωB97M-V_bond_orders": [0.88, 0.77, 0.77, 0.75, 0.74]}, {"donor": "H₂O", "B3LYP-D4_lengths_Å": [2.265], "ωB97M-V_bond_orders": [0.35]}], "ωB97M-V_charges_e": {"Hf": 1.17, "Cl, on average": -0.48, "H₂O": 0.21}, "most_positive_proton": {"on": "O", "ωB97M-V_charge_e": 0.448, "B3LYP-D4_bond_length_Å": 0.972}, "ωB97M-V_levels_eV": {"highest filled": -9.93, "lowest empty": 0.548}, "ωB97M-V_dipole_D": 8.24, "ωB97M-V_SMD_solvation_energy_kJ_per_mol": -228.6, "CCSD_T1_diagnostic": 0.0129, "B3LYP-D4_zero_point_energy_kJ_per_mol": 76.5, "symmetry_number": 4, "searched": {"relaxations by the learned potential": 704, "constitutions ranked by DFT": 25, "forms that DFT began to relax": 11}, "other_forms": [{"form": "[HfCl₅(H₂O)₂]⁻", "spin": "singlet", "shape": "pentagonal bipyramidal", "donors": {"Cl": 5, "H₂O": 2}, "free_energy_above_it_with_no_outer_waters_kJ_per_mol": {"ωB97M-V": 20.8, "PBE0-D3(BJ)": 28.8, "r²SCAN-D4": 24.3, "LC-ωPBE-D3(BJ)": 26.9}}], "forms_compared_with_outer_waters": {"about": "Each is from its own search, and as DFT left it. Their free energies are by ωB97M-V and the learned potential's vibrations, and are unsure by about 10 kJ/mol. ", "forms": [{"form": "[HfCl₅(H₂O)]⁻", "spin": "singlet", "shape": "octahedral", "donors": {"Cl": 5, "H₂O": 1}, "free_energy_kJ_per_mol": 0}, {"form": "[HfCl₅(H₂O)₂]⁻", "spin": "singlet", "shape": "pentagonal bipyramidal", "donors": {"Cl": 5, "H₂O": 2}, "free_energy_kJ_per_mol": 9}]}, "its_clusters_with_outer_waters": [{"hydrogen_bonds_given_to_the_outer_waters": 2, "hydrogen_bonds_taken_from_them": 6, "ωB97M-V_charge_on_them_e": 0.06, "B3LYP-D4_bonds_to_the_centre_Å": {"Cl": [2.452, 2.47, 2.474, 2.516, 2.526], "H₂O": [2.139]}, "ωB97M-V_chemical_potential_less_that_with_no_outer_waters_kJ_per_mol": -9.4}]}, {"species": "Cl⁻", "spin": "singlet", "ωB97M-V_most_negative_donor's_charge_e": -1.0, "ωB97M-V_levels_eV": {"highest filled": -8.9, "lowest empty": 2.17}, "ωB97M-V_dipole_D": 0.0, "ωB97M-V_SMD_solvation_energy_kJ_per_mol": -269.7, "CCSD_T1_diagnostic": 0.0066, "B3LYP-D4_zero_point_energy_kJ_per_mol": 0.0, "symmetry_number": 1, "its_clusters_with_outer_waters": [{"hydrogen_bonds_given_to_the_outer_waters": 0, "hydrogen_bonds_taken_from_them": 4, "ωB97M-V_charge_on_them_e": -0.25, "ωB97M-V_chemical_potential_less_that_with_no_outer_waters_kJ_per_mol": -32.2}, {"hydrogen_bonds_given_to_the_outer_waters": 0, "hydrogen_bonds_taken_from_them": 4, "ωB97M-V_charge_on_them_e": -0.27, "ωB97M-V_chemical_potential_less_that_with_no_outer_waters_kJ_per_mol": -30.5}, {"hydrogen_bonds_given_to_the_outer_waters": 0, "hydrogen_bonds_taken_from_them": 4, "ωB97M-V_charge_on_them_e": -0.26, "ωB97M-V_chemical_potential_less_that_with_no_outer_waters_kJ_per_mol": -31.9}]}, {"species": "[HfCl₆]²⁻", "spin": "singlet", "coordination_number": 6, "shape": "octahedral", "bonds_to_the_centre": [{"donor": "Cl", "B3LYP-D4_lengths_Å": [2.498, 2.498, 2.499, 2.499, 2.499, 2.499], "ωB97M-V_bond_orders": [0.72, 0.72, 0.72, 0.72, 0.72, 0.72]}], "ωB97M-V_charges_e": {"Hf": 1.09, "Cl, on average": -0.52}, "ωB97M-V_levels_eV": {"highest filled": -9.666, "lowest empty": 0.627}, "ωB97M-V_dipole_D": 0.01, "ωB97M-V_SMD_solvation_energy_kJ_per_mol": -652.5, "CCSD_T1_diagnostic": 0.0126, "B3LYP-D4_zero_point_energy_kJ_per_mol": 15.5, "B3LYP-D4_symmetric_stretch_of_the_bonds_to_the_centre_cm⁻¹": 308, "symmetry_number": 24, "searched": {"relaxations by the learned potential": 704, "constitutions ranked by DFT": 11, "forms that DFT began to relax": 2}, "B3LYP-D4_harmonic_wavenumbers_cm⁻¹": "79 80 82 129 130 131 140 142 143 239 239 248 249 250 308", "B3LYP-D4_atoms_Å": "Hf 0.000 0.000 0.000; Cl 1.061 -1.286 -1.862; Cl 2.253 0.798 0.728; Cl -0.223 1.986 -1.498; Cl -2.253 -0.798 -0.729; Cl -1.061 1.286 1.862; Cl 0.223 -1.986 1.497", "its_clusters_with_outer_waters": [{"hydrogen_bonds_given_to_the_outer_waters": 0, "hydrogen_bonds_taken_from_them": 7, "ωB97M-V_charge_on_them_e": -0.29, "B3LYP-D4_bonds_to_the_centre_Å": {"Cl": [2.46, 2.491, 2.494, 2.498, 2.5, 2.523]}, "ωB97M-V_chemical_potential_less_that_with_no_outer_waters_kJ_per_mol": 12.8}], "the_first_cluster's_B3LYP-D4_atoms_Å": "Hf 0.000 0.000 0.000; Cl 0.830 -1.349 -1.923; Cl 2.317 0.463 0.684; Cl -0.085 2.054 -1.419; Cl -2.338 -0.586 -0.664; Cl -0.844 1.373 1.904; Cl -0.030 -2.050 1.470; O -4.289 1.995 -0.634; H -3.702 1.215 -0.627; H -3.669 2.756 -0.495; O -2.684 -3.558 4.796; H -2.908 -3.391 3.858; H -2.449 -2.662 5.130; O -1.519 -1.356 -4.208; H -2.313 -1.821 -3.901; H -0.882 -1.446 -3.473; O -5.070 1.930 2.072; H -4.885 1.893 1.106; H -4.577 1.166 2.449; O -2.538 4.033 -0.095; H -2.761 4.109 0.865; H -1.692 3.557 -0.136; O -3.436 -0.084 3.140; H -3.480 -0.985 2.744; H -2.642 0.312 2.731; O -2.064 -0.903 5.485; H -1.135 -0.846 5.165; H -2.594 -0.545 4.739; O -3.195 -2.671 2.141; H -3.777 -3.023 1.450; H -2.326 -2.554 1.713; O -3.439 4.100 2.510; H -4.073 3.342 2.426; H -3.994 4.876 2.680; O -4.551 2.052 -3.459; H -3.631 1.810 -3.711; H -4.533 2.057 -2.478; O 0.557 -0.843 4.473; H 0.835 0.080 4.361; H 0.438 -1.170 3.561; O -1.913 1.394 -4.120; H -1.811 0.414 -4.182; H -1.391 1.634 -3.334"}], "run_times": ["a search by a learned potential (OrbMol-v2, with a cheap continuum), with single points by B3LYP-D4 in C-PCM water in PySCF, 3 runs (3 to 18 atoms): 18 to 182 s each on 8 vCPUs (AMD EPYC).", "relaxation of the likeliest forms by B3LYP-D4 in C-PCM water, in PySCF, 4 runs (7 to 12 atoms): 39 to 257 s each on 8 vCPUs (AMD EPYC).", "a search by a learned potential (OrbMol-v2, with a cheap continuum), with single points and forces by B3LYP-D4 in C-PCM water in PySCF, 2 runs (13 to 18 atoms): 118 to 200 s each on 8 vCPUs (AMD EPYC).", "a search by a learned potential (OrbMol-v2, with a cheap continuum and a closed-shell stand-in for the centre), with single points and forces by B3LYP-D4 in C-PCM water in PySCF, 4 runs (10 to 15 atoms): 98 to 181 s each on 8 vCPUs (AMD EPYC, Intel Xeon).", "relaxation of the likeliest forms by B3LYP-D4 in C-PCM water, in PySCF (3 atoms): 17 s on 4 vCPUs (AMD EPYC).", "vibrations by B3LYP-D4 in C-PCM water, in PySCF (3 atoms): 5 s on 4 vCPUs (AMD EPYC).", "def2-TZVPD single points in PySCF, in four functionals in SMD water, and in ωB97M-V also in C-PCM and a vacuum, 6 runs (1 to 12 atoms): 9 to 407 s each on 4 vCPUs (AMD EPYC, Intel Xeon).", "vibrations by B3LYP-D4 in C-PCM water, in PySCF, 3 runs (7 to 12 atoms): 82 to 197 s each on 16 vCPUs (AMD EPYC).", "a search for forms with more bound waters by a learned potential (OrbMol-v2, with a cheap continuum), with single points by B3LYP-D4 in C-PCM water in PySCF, 2 runs (13 to 15 atoms): 47 to 54 s each on 8 vCPUs (AMD EPYC).", "a search of outer waters by a learned potential (OrbMol-v2, with a cheap continuum), 6 runs (37 to 48 atoms): 339 to 698 s each on 32 vCPUs (AMD EPYC, Intel Xeon).", "relaxation with outer waters by B3LYP-D4 in C-PCM water, in PySCF, 9 runs (37 to 48 atoms): 310 to 2,311 s each on 16 vCPUs (AMD EPYC, Intel Xeon).", "a search of outer waters by a learned potential (OrbMol-v2, with a cheap continuum), with a closed-shell stand-in for the centre, 3 runs (43 to 48 atoms): 690 to 1,056 s each on 32 vCPUs (AMD EPYC, Intel Xeon).", "def2-TZVPD single points in PySCF, in three functionals in SMD water, 3 runs (43 to 48 atoms): 845 to 1,068 s each on 16 vCPUs (AMD EPYC).", "vibrations with outer waters by B3LYP-D4 in C-PCM water, in PySCF, 7 runs (37 to 45 atoms): 642 to 1,847 s each on 32 vCPUs (AMD EPYC).", "single point by B3LYP-D4 in C-PCM water, in PySCF (1 atoms): 11 s on 4 vCPUs (AMD EPYC).", "def2-TZVPD single points in PySCF, in three functionals in SMD water, 3 runs (37 atoms): 535 to 639 s each on 8 vCPUs (AMD EPYC, Intel Xeon)."]}